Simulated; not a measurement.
{"formula": "Ba3Bi2Te2S4", "space_group": "R-3m", "property": "one free layer's structure and bands, and the energy to peel it off the crystal", "method": {"name": "r²SCAN+rVV10, with HSE06 for the gap that is marked so", "program": "dft", "known_error": "In our tests its exfoliation energies lay within the wide scatter of measurements for three crystals and 35% under the one measurement for a fourth, the gaps of 11 monolayers were on average a fifth narrower than tunnelling spectra give on a substrate (which itself narrows them), and the ionisation energies of three dichalcogenides were within 0.15 eV of the usual values on a substrate, so that with the narrow gaps their affinities came out 0.4 to 0.6 eV too large, while wide-gap BN's ionisation energy was 1.5 eV too small. Those tests were all without HSE06."}, "notes": ["The layer's other figures leave out spin–orbit coupling.", "The shortest contact between the crystal's layers is Te–Te.", "The layer was relaxed with about 14 Å of vacuum between its images, keeping its symmetry, and wasn't tested for distortions or unstable vibrations. Its cell is converged to about 0.3% by its stress, with any steps made between relaxations in fixed cells.", "The space group and the ground state are the bulk crystal's, as are the sizes of the errors in the later notes, though their warnings about the method hold for the layer too.", "The remaining notes are on the crystal's structure and ground state.", "The ground state's two gaps alone don't show whether spin–orbit coupling has inverted the bands.", "Without spin–orbit coupling, the gap in r²SCAN+rVV10 of a compound of Pb, Bi or Po can be far wider than the real one, as it is in PbTe and Bi₂Te₃.", "With spin–orbit coupling a gap in r²SCAN+rVV10 is usually too narrow, unless the bands are inverted, so it needn't be nearer the real one than the gap without."], "caution": "Some of these results are doubtful; see the notes after them.", "structure": {"free_layer": {"layer_group_in_its_standard_setting": "p-3m1", "cell": {"a": 4.398, "b": 4.398, "gamma": 120.0}, "columns": ["element", "x", "y", "height_Å"], "atoms": [["Ba", 0.3333, 0.6667, -3.784], ["Ba", 0.0, 0.0, 0.0], ["Ba", 0.6667, 0.3333, 3.784], ["Bi", 0.6667, 0.3333, -7.353], ["Bi", 0.3333, 0.6667, 7.353], ["Te", 0.3333, 0.6667, -9.053], ["Te", 0.6667, 0.3333, 9.053], ["S", 0.0, 0.0, -5.621], ["S", 0.6667, 0.3333, -1.891], ["S", 0.3333, 0.6667, 1.891], ["S", 0.0, 0.0, 5.621]], "relaxed_in": "r²SCAN+rVV10"}, "bulk_crystal": {"cell": {"a": 4.408, "c": 63.337}, "sites": [["Ba", "3a", 0, 0, 0], ["Ba", "6c", 0, 0, 0.2737], ["Bi", "6c", 0, 0, 0.4491], ["Te", "6c", 0, 0, 0.1907], ["S", "6c", 0, 0, 0.0885], ["S", "6c", 0, 0, 0.3631]], "relaxed_in": "r²SCAN+rVV10", "starting_structure": "a calculated one, made by putting other elements into a structure from the Materials Project or the Crystallography Open Database and relaxing it with the learned potential PET-OMat"}}, "values": {"exfoliation_energy_meV_per_Å2": 18.0, "exfoliation_energy_meV_per_atom": 28, "layer_band_gap_eV": 1.59, "layer_gap_is_direct": false, "layer_least_direct_gap_eV": 1.86, "layer_valence_top_at": "a point 0.3 of the way from Γ to K", "layer_conduction_bottom_at": "Γ", "layer_band_gap_hse06_eV": 1.88, "layer_band_gap_with_spin_orbit_eV": 0.86, "layer_ionisation_energy_eV": 6.13, "layer_electron_affinity_eV": 4.54, "layer_magnetic_order": "none", "layer_thickness_between_outermost_nuclei_Å": 18.11, "layer_strain_when_freed_percent": -0.2, "layer_spacing_in_the_crystal_Å": 21.11, "shortest_contact_between_layers_Å": 3.97}, "ground_state": {"method": "r²SCAN+rVV10", "program": "dft", "energy_above_hull_meV_per_atom": 29, "magnetic_order": "none"}, "notes_on_the_results": {"notes": ["Where the edges lie is less sure than the gap, since other valleys may come close.", "In HSE06, by the DFT code, at the same positions and without spin–orbit coupling, the layer's gap is 1.88 eV, indirect by 0.28 eV. The crystal's gap in HSE06 is 1.18 eV.", "In the DFT code's r²SCAN+rVV10, the layer's gap is 0.86 eV with spin–orbit coupling and 1.59 eV without."]}, "run_times": {"this_property": ["r²SCAN+rVV10 single point, 7 runs (11 atoms): from 10 s (36 k-points, cell with vacuum) to 20 s (98 k-points) on 4 vCPUs (AMD EPYC), summing to 95 s.", "r²SCAN+rVV10 single point (11 atoms, 98 k-points): 11 s on 16 vCPUs (AMD EPYC).", "r²SCAN+rVV10 relaxation in a fixed cell, 3 runs (11 atoms, 49 k-points, cell with vacuum): from 9 s to 14 s (both of those: 6 steps) on 16 vCPUs (AMD EPYC), summing to 34 s.", "r²SCAN+rVV10 single point with band energies, 6 runs (11 atoms, cell with vacuum): from 8 s (36 k-points, bands at 30 k-points) to 13 s (36 k-points, bands at 38 k-points) on 16 vCPUs (AMD EPYC), summing to 61 s.", "r²SCAN+rVV10 single point with band energies, 4 runs (11 atoms, cell with vacuum): from 16 s (36 k-points, bands at 14 k-points) to 18 s (27 k-points, bands at 18 k-points) on 4 vCPUs (AMD EPYC), summing to 69 s.", "HSE06 single point with band energies (11 atoms, 27 k-points, bands at 2 k-points, cell with vacuum): 28 s on 16 vCPUs (AMD EPYC).", "HSE06 single point (11 atoms, 49 k-points): 15 s on 16 vCPUs (Intel Xeon).", "r²SCAN+rVV10+SOC single point with band energies, 2 runs (11 atoms, 25 k-points, cell with vacuum): 16 s (bands at 10 k-points) and 21 s (with a search for the band edges over many further k-points) on 16 vCPUs (AMD EPYC).", "Together these used 61 vCPU-minutes."]}}